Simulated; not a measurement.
{"formula": "Tl3Mn2Br3Cl4", "space_group": "Immm", "property": "effective masses", "method": {"name": "r²SCAN+U+rVV10 without spin–orbit coupling or phonons, as the bare bands' conductivity masses, averaged over each edge's carriers at 300 K", "program": "The DFT code and BoltzTraP2 26.3.1", "known_error": "We have no test on magnets, whose masses depend strongly on the functional and the U."}, "notes": ["A carrier's mass is the harmonic mean over directions.", "The distance to the next band is the least at one k-point, among the states within 0.1 eV of the edge.", "Spin–orbit coupling on its heavy atoms can change the masses markedly.", "The moments are held in their order, which a real crystal may have lost at 300 K. Another order, even of nearly the same energy, can halve or double a heavy mass.", "Values are capped at 50 mₑ. A heavier mass is only rough, and the interpolation's noise can make it far too light.", "These masses can depend strongly on the U, and with the same U two codes differed by a quarter in one of our tests. Real carriers in such a crystal may hop as small polarons, which are left out.", "The remaining notes are on the crystal's structure and ground state.", "In our tests on five chlorides and bromides, the gap in r²SCAN with a U was up to 1.5 eV too narrow.", "With spin–orbit coupling a gap in r²SCAN+U+rVV10 is usually too narrow, so it needn't be nearer the real one than the gap without.", "r²SCAN+U+rVV10 can choose the wrong magnetic order, or give one to a crystal that really has none."], "structure": {"cell": {"a": 4.944, "b": 5.278, "c": 26.233}, "sites": [["Tl", "2a", 0, 0, 0], ["Tl", "4i", 0, 0, 0.1835], ["Mn", "4i", 0, 0, 0.3955], ["Br", "2c", 0.5, 0.5, 0], ["Br", "4j", 0.5, 0, 0.0966], ["Cl", "4i", 0, 0, 0.3019], ["Cl", "4j", 0.5, 0, 0.3995]], "relaxed_in": "r²SCAN+U+rVV10 (U = 1.7 eV on Mn)", "starting_structure": "a calculated one from the Alexandria database"}, "values": {"electron_mass_mₑ": 0.58, "electron_masses_by_direction_mₑ": {"along a": 0.32, "along b": 0.49, "along c": "over 50"}, "electron_density_of_states_mass_mₑ": 1.2, "effective_density_of_conduction_states_at_300_K_per_cm3": 3.2e+19, "distance_to_the_next_conduction_band_of_its_spin_eV": 0.21, "hole_mass_mₑ": 2.4, "hole_masses_by_direction_mₑ": {"along c": 1.1, "along b": 4.4, "along a": 10}, "hole_density_of_states_mass_mₑ": 4.0, "effective_density_of_valence_states_at_300_K_per_cm3": 2e+20, "distance_to_the_next_valence_band_of_its_spin_eV": 0.0}, "ground_state": {"method": "r²SCAN+U+rVV10", "program": "dft", "energy_above_hull_meV_per_atom": 49, "magnetic_order": "antiferromagnetic"}, "notes_on_the_results": {"notes": ["Electrons: 0.32 mₑ along a, 0.49 along b and over 3500 along c, with a harmonic mean of 0.58. Their density-of-states mass, with all bands and valleys, is 1.17 mₑ. At the edge's own wavevector, the next band of its spin lies 0.26 eV higher. Among the states within 0.1 eV of the edge, that vertical distance falls to about 0.21 eV.", "The magnetic cell is twice as large as the crystal's primitive cell. That folds the bands, so the next band can be the same one, brought from another wavevector."]}, "run_times": {"this_property": ["r²SCAN+U+rVV10 single point with band energies, 6 runs (24 atoms, 60 k-points, spin-polarised): from 27 s (bands at 2 k-points) to 7.0 min (bands at 320 k-points) on 16 vCPUs, summing to 13 min.", "BoltzTraP2, band interpolation and Boltzmann transport (24 atoms, 14 bands, 514 irreducible k-points): 6 s on 4 vCPUs (AMD EPYC).", "Together these used 3.6 vCPU-hours."]}}